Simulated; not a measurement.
{"material": "amorphous Sr₀.₆Be₀.₄O₁ on GaN", "family": "amorphous insulators on GaN and silicon carbide", "design": {"channel": "GaN", "host": "Sr", "guest": "Be", "share": 0.4, "nitrogen": 0}, "what": "one periodic stack of amorphous Sr₀.₆Be₀.₄O₁ and GaN(0001), with two interfaces", "formula": "Be24Ga120Sr36H18N120O69", "method": "Quenched from the melt with the learned potential PET-MAD, and partly relaxed in r²SCAN with the channel's inner planes held. The barriers use this stack's line-up, HSE06 edges for the channel, and dielectric-dependent PBE0 edges for the vibrating glass. The channel is two mirrored halves, whose backs are capped with hydrogen and face each other across a gap.", "check_against_measurements": {"summary": "Barriers for holes were compared with 18 photoemission values from three groups, mostly of simple oxides on GaN. A change of insulator within one group's values was 0.63 eV off, against 1.03 eV for predicting no change, but among the metal oxides alone it was hardly better than predicting no change. Barriers for electrons failed the same check (1.6 eV off, no better than no change), and oxynitrides, the interface's own dipole and the other properties are unchecked.", "properties": {"barrier for holes": {"bar": "missed, with an error in a change of 0.63 eV, where 0.5 was allowed and predicting no change gives 1.03", "least_change_taken_as_resolved": "0.65 eV"}}, "failed": {"barrier for electrons": "an error in a change of 1.63 eV, against a bar of 0.50 and 1.60 for predicting no change"}}, "caveats": ["The hybrid's gaps of these glasses can miss those of real films by about 2 eV either way. Silica's is 9.9 eV against a measured 8.9 (Afanas'ev and Stesmans, 2000), and MgO's barriers on GaN are 2.3 eV for holes and 0.1 for electrons, against a measured 1.2 and 2.8 (Supardan and colleagues, 2019)."], "caution": "Some of these results are doubtful; see the notes after them.", "quench_ps": 13.8, "barriers_ev": {"electrons": 1.759, "holes": 0.598}, "r2scan_gap_at_one_k_point_ev": 1.874, "largest_force_left_ev_angstrom": 0.132, "structure_from_learned_potential": {"lattice_angstrom": [[9.567, 5.524, 0.0], [-9.567, 5.524, 0.0], [0.0, 0.0, 50.221]], "sites_fractional": [["Ga", 0.0103, 0.5028, 0.5577], ["Ga", 0.168, 0.8325, 0.5559], ["Ga", 0.9985, 0.003, 0.5597], ["Ga", 0.1678, 0.3329, 0.5571], ["Ga", 0.3351, 0.6693, 0.559], ["Ga", 0.3309, 0.1631, 0.5572], ["Ga", 0.4994, 0.499, 0.5502], ["Ga", 0.6688, 0.8384, 0.5626], ["Ga", 0.4972, 0.003, 0.5615], ["Ga", 0.6596, 0.3355, 0.5607], ["Ga", 0.8417, 0.6644, 0.5605], ["Ga", 0.8313, 0.1751, 0.5602], ["N", 0.1713, 0.6681, 0.544], ["N", 0.3344, 0.0006, 0.5448], ["N", 0.1648, 0.1656, 0.5451], ["N", 0.3339, 0.503, 0.545], ["N", 0.5029, 0.8369, 0.5478], ["N", 0.4952, 0.3304, 0.5444], ["N", 0.6704, 0.6683, 0.5479], ["N", 0.8317, 0.0034, 0.5476], ["N", 0.6609, 0.169, 0.547], ["N", 0.836, 0.4962, 0.5468], ["N", 0.9994, 0.8363, 0.5464], ["N", 0.0024, 0.3335, 0.5454], ["Ga", 0.167, 0.6664, 0.5061], ["Ga", 0.3345, 1.0, 0.5066], ["Ga", 0.166, 0.1658, 0.5067], ["Ga", 0.3311, 0.5006, 0.5058], ["Ga", 0.5009, 0.8348, 0.5082], ["Ga", 0.4999, 0.3306, 0.5056], ["Ga", 0.6703, 0.6703, 0.5071], ["Ga", 0.8332, 0.001, 0.5081], ["Ga", 0.6654, 0.1665, 0.508], ["Ga", 0.8335, 0.4989, 0.5077], ["Ga", 0.9999, 0.8343, 0.5073], ["Ga", 0.9993, 0.3328, 0.5069], ["N", 0.0, 0.5, 0.4942], ["N", 0.1667, 0.8333, 0.4942], ["N", 0.0, 0.0, 0.4942], ["N", 0.1667, 0.3333, 0.4942], ["N", 0.3333, 0.6667, 0.4942], ["N", 0.3333, 0.1667, 0.4942], ["N", 0.5, 0.5, 0.4942], ["N", 0.6667, 0.8333, 0.4942], ["N", 0.5, 0.0, 0.4942], ["N", 0.6667, 0.3333, 0.4942], ["N", 0.8333, 0.6667, 0.4942], ["N", 0.8333, 0.1667, 0.4942], ["Ga", 0.0, 0.5, 0.4553], ["Ga", 0.1667, 0.8333, 0.4553], ["Ga", 0.0, 0.0, 0.4553], ["Ga", 0.1667, 0.3333, 0.4553], ["Ga", 0.3333, 0.6667, 0.4553], ["Ga", 0.3333, 0.1667, 0.4553], ["Ga", 0.5, 0.5, 0.4553], ["Ga", 0.6667, 0.8333, 0.4553], ["Ga", 0.5, 0.0, 0.4553], ["Ga", 0.6667, 0.3333, 0.4553], ["Ga", 0.8333, 0.6667, 0.4553], ["Ga", 0.8333, 0.1667, 0.4553], ["N", 0.1667, 0.6667, 0.4425], ["N", 0.3333, 1.0, 0.4425], ["N", 0.1667, 0.1667, 0.4425], ["N", 0.3333, 0.5, 0.4425], ["N", 0.5, 0.8333, 0.4425], ["N", 0.5, 0.3333, 0.4425], ["N", 0.6667, 0.6667, 0.4425], ["N", 0.8333, 1.0, 0.4425], ["N", 0.6667, 0.1667, 0.4425], ["N", 0.8333, 0.5, 0.4425], ["N", 0.0, 0.8333, 0.4425], ["N", 1.0, 0.3333, 0.4425], ["Ga", 0.1667, 0.6667, 0.4035], ["Ga", 0.3333, 1.0, 0.4035], ["Ga", 0.1667, 0.1667, 0.4035], ["Ga", 0.3333, 0.5, 0.4035], ["Ga", 0.5, 0.8333, 0.4035], ["Ga", 0.5, 0.3333, 0.4035], ["Ga", 0.6667, 0.6667, 0.4035], ["Ga", 0.8333, 1.0, 0.4035], ["Ga", 0.6667, 0.1667, 0.4035], ["Ga", 0.8333, 0.5, 0.4035], ["Ga", 0.0, 0.8333, 0.4035], ["Ga", 1.0, 0.3333, 0.4035], ["N", 0.0, 0.5, 0.3908], ["N", 0.1667, 0.8333, 0.3908], ["N", 0.0, 0.0, 0.3908], ["N", 0.1667, 0.3333, 0.3908], ["N", 0.3333, 0.6667, 0.3908], ["N", 0.3333, 0.1667, 0.3908], ["N", 0.5, 0.5, 0.3908], ["N", 0.6667, 0.8333, 0.3908], ["N", 0.5, 0.0, 0.3908], ["N", 0.6667, 0.3333, 0.3908], ["N", 0.8333, 0.6667, 0.3908], ["N", 0.8333, 0.1667, 0.3908], ["Ga", 0.0, 0.5, 0.3518], ["Ga", 0.1667, 0.8333, 0.3518], ["Ga", 0.0, 0.0, 0.3518], ["Ga", 0.1667, 0.3333, 0.3518], ["Ga", 0.3333, 0.6667, 0.3518], ["Ga", 0.3333, 0.1667, 0.3518], ["Ga", 0.5, 0.5, 0.3518], ["Ga", 0.6667, 0.8333, 0.3518], ["Ga", 0.5, 0.0, 0.3518], ["Ga", 0.6667, 0.3333, 0.3518], ["Ga", 0.8333, 0.6667, 0.3518], ["Ga", 0.8333, 0.1667, 0.3518], ["N", 0.1667, 0.6667, 0.3391], ["N", 0.3333, 1.0, 0.3391], ["N", 0.1667, 0.1667, 0.3391], ["N", 0.3333, 0.5, 0.3391], ["N", 0.5, 0.8333, 0.3391], ["N", 0.5, 0.3333, 0.3391], ["N", 0.6667, 0.6667, 0.3391], ["N", 0.8333, 1.0, 0.3391], ["N", 0.6667, 0.1667, 0.3391], ["N", 0.8333, 0.5, 0.3391], ["N", 0.0, 0.8333, 0.3391], ["N", 1.0, 0.3333, 0.3391], ["H", 0.3333, 1.0, 0.3188], ["H", 0.1667, 0.1667, 0.3188], ["H", 0.3333, 0.5, 0.3188], ["H", 0.5, 0.8333, 0.3188], ["H", 0.6667, 0.6667, 0.3188], ["H", 0.6667, 0.1667, 0.3188], ["H", 0.8333, 0.5, 0.3188], ["H", 0.0, 0.8333, 0.3188], ["H", 1.0, 0.3333, 0.3188], ["Ga", 0.0006, 0.5013, 0.9961], ["Ga", 0.1672, 0.8309, 0.0069], ["Ga", 0.0053, 0.0082, 0.0002], ["Ga", 0.1703, 0.3336, 0.9983], ["Ga", 0.3356, 0.6586, 0.9999], ["Ga", 0.3309, 0.1691, 0.9988], ["Ga", 0.4973, 0.4943, 0.0014], ["Ga", 0.675, 0.8354, 0.9984], ["Ga", 0.5028, 0.9987, 0.9976], ["Ga", 0.6567, 0.3243, 0.0006], ["Ga", 0.83, 0.6639, 0.0074], ["Ga", 0.8276, 0.169, 0.9956], ["N", 0.1678, 0.6638, 0.0124], ["N", 0.334, 0.0003, 0.0115], ["N", 0.17, 0.1701, 0.014], ["N", 0.3328, 0.4957, 0.0144], ["N", 0.502, 0.8316, 0.0112], ["N", 0.4968, 0.3286, 0.0143], ["N", 0.6644, 0.6648, 0.0137], ["N", 0.8366, 0.0065, 0.0119], ["N", 0.6647, 0.1634, 0.0128], ["N", 0.8303, 0.4954, 0.0119], ["N", 0.999, 0.8327, 0.0128], ["N", 0.9993, 0.3343, 0.0099], ["Ga", 0.1668, 0.6635, 0.052], ["Ga", 0.3367, 0.0033, 0.0517], ["Ga", 0.1682, 0.1686, 0.0518], ["Ga", 0.3324, 0.4984, 0.0521], ["Ga", 0.5004, 0.8334, 0.0506], ["Ga", 0.4995, 0.3327, 0.0521], ["Ga", 0.6638, 0.6667, 0.0527], ["Ga", 0.8335, 0.0021, 0.0507], ["Ga", 0.6673, 0.1656, 0.0512], ["Ga", 0.8331, 0.4967, 0.0519], ["Ga", 0.0001, 0.8355, 0.0532], ["Ga", 0.9997, 0.3321, 0.0498], ["N", 0.0, 0.5, 0.0645], ["N", 0.1667, 0.8333, 0.0645], ["N", 0.0, 0.0, 0.0645], ["N", 0.1667, 0.3333, 0.0645], ["N", 0.3333, 0.6667, 0.0645], ["N", 0.3333, 0.1667, 0.0645], ["N", 0.5, 0.5, 0.0645], ["N", 0.6667, 0.8333, 0.0645], ["N", 0.5, 0.0, 0.0645], ["N", 0.6667, 0.3333, 0.0645], ["N", 0.8333, 0.6667, 0.0645], ["N", 0.8333, 0.1667, 0.0645], ["Ga", 0.0, 0.5, 0.1034], ["Ga", 0.1667, 0.8333, 0.1034], ["Ga", 0.0, 0.0, 0.1034], ["Ga", 0.1667, 0.3333, 0.1034], ["Ga", 0.3333, 0.6667, 0.1034], ["Ga", 0.3333, 0.1667, 0.1034], ["Ga", 0.5, 0.5, 0.1034], ["Ga", 0.6667, 0.8333, 0.1034], ["Ga", 0.5, 0.0, 0.1034], ["Ga", 0.6667, 0.3333, 0.1034], ["Ga", 0.8333, 0.6667, 0.1034], ["Ga", 0.8333, 0.1667, 0.1034], ["N", 0.1667, 0.6667, 0.1162], ["N", 0.3333, 1.0, 0.1162], ["N", 0.1667, 0.1667, 0.1162], ["N", 0.3333, 0.5, 0.1162], ["N", 0.5, 0.8333, 0.1162], ["N", 0.5, 0.3333, 0.1162], ["N", 0.6667, 0.6667, 0.1162], ["N", 0.8333, 1.0, 0.1162], ["N", 0.6667, 0.1667, 0.1162], ["N", 0.8333, 0.5, 0.1162], ["N", 0.0, 0.8333, 0.1162], ["N", 1.0, 0.3333, 0.1162], ["Ga", 0.1667, 0.6667, 0.1551], ["Ga", 0.3333, 1.0, 0.1551], ["Ga", 0.1667, 0.1667, 0.1551], ["Ga", 0.3333, 0.5, 0.1551], ["Ga", 0.5, 0.8333, 0.1551], ["Ga", 0.5, 0.3333, 0.1551], ["Ga", 0.6667, 0.6667, 0.1551], ["Ga", 0.8333, 1.0, 0.1551], ["Ga", 0.6667, 0.1667, 0.1551], ["Ga", 0.8333, 0.5, 0.1551], ["Ga", 0.0, 0.8333, 0.1551], ["Ga", 1.0, 0.3333, 0.1551], ["N", 0.0, 0.5, 0.1679], ["N", 0.1667, 0.8333, 0.1679], ["N", 0.0, 0.0, 0.1679], ["N", 0.1667, 0.3333, 0.1679], ["N", 0.3333, 0.6667, 0.1679], ["N", 0.3333, 0.1667, 0.1679], ["N", 0.5, 0.5, 0.1679], ["N", 0.6667, 0.8333, 0.1679], ["N", 0.5, 0.0, 0.1679], ["N", 0.6667, 0.3333, 0.1679], ["N", 0.8333, 0.6667, 0.1679], ["N", 0.8333, 0.1667, 0.1679], ["Ga", 0.0, 0.5, 0.2069], ["Ga", 0.1667, 0.8333, 0.2069], ["Ga", 0.0, 0.0, 0.2069], ["Ga", 0.1667, 0.3333, 0.2069], ["Ga", 0.3333, 0.6667, 0.2069], ["Ga", 0.3333, 0.1667, 0.2069], ["Ga", 0.5, 0.5, 0.2069], ["Ga", 0.6667, 0.8333, 0.2069], ["Ga", 0.5, 0.0, 0.2069], ["Ga", 0.6667, 0.3333, 0.2069], ["Ga", 0.8333, 0.6667, 0.2069], ["Ga", 0.8333, 0.1667, 0.2069], ["N", 0.1667, 0.6667, 0.2196], ["N", 0.3333, 1.0, 0.2196], ["N", 0.1667, 0.1667, 0.2196], ["N", 0.3333, 0.5, 0.2196], ["N", 0.5, 0.8333, 0.2196], ["N", 0.5, 0.3333, 0.2196], ["N", 0.6667, 0.6667, 0.2196], ["N", 0.8333, 1.0, 0.2196], ["N", 0.6667, 0.1667, 0.2196], ["N", 0.8333, 0.5, 0.2196], ["N", 0.0, 0.8333, 0.2196], ["N", 1.0, 0.3333, 0.2196], ["H", 0.3333, 1.0, 0.2399], ["H", 0.1667, 0.1667, 0.2399], ["H", 0.3333, 0.5, 0.2399], ["H", 0.5, 0.8333, 0.2399], ["H", 0.6667, 0.6667, 0.2399], ["H", 0.6667, 0.1667, 0.2399], ["H", 0.8333, 0.5, 0.2399], ["H", 0.0, 0.8333, 0.2399], ["H", 1.0, 0.3333, 0.2399], ["Be", 0.1813, 0.1769, 0.9517], ["Be", 0.9664, 0.4123, 0.7957], ["O", 0.6258, 0.3687, 0.5951], ["Sr", 0.9988, 0.6365, 0.7638], ["O", 0.9828, 0.0654, 0.8097], ["O", 0.9091, 0.223, 0.6801], ["O", 0.8041, 0.724, 0.6507], ["O", 0.5074, 0.519, 0.8527], ["Sr", 0.7129, 0.6486, 0.8817], ["O", 0.9276, 0.6411, 0.7168], ["Be", 0.5609, 0.2817, 0.9021], ["Sr", 0.0899, 0.7431, 0.8835], ["O", 0.7777, 0.632, 0.7625], ["Sr", 0.9112, 0.4173, 0.8547], ["Sr", 0.2494, 0.9926, 0.7526], ["O", 0.442, 0.6166, 0.7442], ["Sr", 0.6344, 0.5937, 0.6139], ["O", 0.929, 0.5135, 0.8095], ["O", 0.9749, 0.4873, 0.6642], ["Sr", 0.6969, 0.073, 0.8862], ["O", 0.1691, 0.462, 0.6365], ["Be", 0.4359, 0.351, 0.8607], ["O", 0.8659, 0.5544, 0.8956], ["O", 0.5205, 0.9598, 0.8564], ["O", 0.1101, 0.9254, 0.7112], ["O", 0.0259, 0.0426, 0.5971], ["O", 0.0081, 0.3223, 0.8132], ["Sr", 0.3288, 0.4495, 0.6654], ["O", 0.9721, 0.3983, 0.7647], ["O", 0.1412, 0.1456, 0.9207], ["O", 0.7319, 0.9199, 0.6671], ["Be", 0.3052, 0.2628, 0.808], ["O", 0.2706, 0.9781, 0.6344], ["O", 0.399, 0.8928, 0.6687], ["Sr", 0.6295, 0.0735, 0.6855], ["Sr", 0.1566, 0.5301, 0.9278], ["O", 0.6294, 0.946, 0.7809], ["Be", 0.9668, 0.7973, 0.7147], ["Sr", 0.4772, 0.8075, 0.6278], ["O", 0.296, 0.1362, 0.5936], ["O", 0.676, 0.8564, 0.8991], ["O", 0.4853, 0.3547, 0.664], ["Sr", 0.4004, 0.0829, 0.8505], ["O", 0.1393, 0.5481, 0.871], ["Sr", 0.7601, 0.5181, 0.6776], ["O", 0.4597, 0.0013, 0.5975], ["O", 0.6721, 0.8334, 0.5992], ["Sr", 0.1119, 0.2709, 0.7705], ["O", 0.185, 0.7083, 0.6375], ["Sr", 0.7215, 0.1574, 0.7574], ["Be", 0.3229, 0.5072, 0.7264], ["O", 0.3353, 0.1856, 0.9618], ["Sr", 0.8571, 0.6884, 0.8132], ["O", 0.3139, 0.6419, 0.5958], ["Be", 0.236, 0.1659, 0.8974], ["O", 0.7898, 0.1707, 0.9593], ["Sr", 0.2414, 0.4346, 0.8422], ["Sr", 0.5121, 0.7902, 0.9387], ["O", 0.7255, 0.2749, 0.6551], ["Sr", 0.7915, 0.4921, 0.9391], ["Be", 0.7014, 0.7756, 0.6568], ["Be", 0.9493, 0.1742, 0.8239], ["O", 0.5476, 0.298, 0.8719], ["O", 0.4211, 0.6763, 0.8286], ["Be", 0.1839, 0.6812, 0.6042], ["O", 0.1873, 0.8203, 0.5921], ["O", 0.2014, 0.3329, 0.9619], ["O", 0.0545, 0.0347, 0.9658], ["Be", 0.1127, 0.5516, 0.6482], ["Sr", 0.03, 0.3761, 0.716], ["O", 0.2701, 0.5608, 0.7029], ["Sr", 0.8444, 0.4179, 0.6144], ["Sr", 0.6575, 0.9086, 0.826], ["O", 0.5038, 0.3562, 0.9212], ["O", 0.9235, 0.7927, 0.8564], ["O", 0.3779, 0.5183, 0.9218], ["Sr", 0.9478, 0.0345, 0.6992], ["O", 0.2922, 0.7822, 0.9135], ["O", 0.6099, 0.1873, 0.9176], ["Be", 0.3558, 0.482, 0.9539], ["Be", 0.7749, 0.6294, 0.7314], ["O", 0.6174, 0.2985, 0.9645], ["O", 0.6307, 0.52, 0.7173], ["Sr", 0.0173, 0.8355, 0.624], ["Be", 0.4837, 0.3272, 0.9535], ["Be", 0.6382, 0.1643, 0.9503], ["O", 0.6399, 0.6811, 0.8077], ["O", 0.1962, 0.3313, 0.5939], ["Be", 0.2839, 0.8661, 0.649], ["O", 0.5468, 0.1446, 0.7252], ["O", 0.8568, 0.6554, 0.5962], ["Be", 0.1859, 0.4702, 0.6059], ["O", 0.3245, 0.4008, 0.7973], ["O", 0.9016, 0.1144, 0.7395], ["Sr", 0.5839, 0.7098, 0.7052], ["O", 0.9957, 0.5353, 0.9612], ["Sr", 0.3391, 0.0082, 0.9295], ["O", 0.2573, 0.3452, 0.7274], ["O", 0.235, 0.1329, 0.7892], ["Sr", 0.4041, 0.7254, 0.876], ["O", 0.0658, 0.5232, 0.5937], ["O", 0.2435, 0.7802, 0.7525], ["O", 0.8263, 0.8006, 0.7196], ["Sr", 0.8809, 0.0179, 0.9376], ["Be", 0.304, 0.9727, 0.6038], ["Sr", 0.5335, 0.4994, 0.7695], ["Be", 0.0831, 0.019, 0.796], ["Sr", 0.2216, 0.7568, 0.7047], ["O", 0.7113, 0.8304, 0.9637], ["Be", 0.3958, 0.4021, 0.9096], ["Sr", 0.8105, 0.8806, 0.7659], ["O", 0.8278, 0.2115, 0.5952], ["Sr", 0.8488, 0.0627, 0.6239], ["Sr", 0.4005, 0.7364, 0.7794], ["Sr", 0.0343, 0.0306, 0.8592], ["Sr", 0.4932, 0.2038, 0.631], ["Be", 0.5177, 0.6102, 0.8276], ["O", 0.3174, 0.3156, 0.8845], ["O", 0.2293, 0.0305, 0.8851], ["O", 0.5417, 0.6621, 0.6544], ["O", 0.3306, 0.2467, 0.837], ["Be", 0.8757, 0.3239, 0.6657], ["O", 0.8786, 0.1375, 0.8514], ["O", 0.5097, 0.0092, 0.9611], ["O", 0.0273, 0.8773, 0.7833], ["Be", 0.1768, 0.1753, 0.597], ["O", 0.4884, 0.4682, 0.9655], ["O", 0.3325, 0.6122, 0.9651], ["Sr", 0.4482, 0.2841, 0.7088]]}, "structure_after_r2scan": {"lattice_angstrom": [[9.567, 5.524, 0.0], [-9.567, 5.524, 0.0], [0.0, 0.0, 50.221]], "sites_fractional": [["Ga", 0.01, 0.5015, 0.558], ["Ga", 0.1675, 0.8311, 0.5561], ["Ga", 0.9981, 0.0019, 0.56], ["Ga", 0.1671, 0.3317, 0.5571], ["Ga", 0.3346, 0.6684, 0.559], ["Ga", 0.3309, 0.162, 0.5577], ["Ga", 0.4989, 0.498, 0.5504], ["Ga", 0.6681, 0.836, 0.5628], ["Ga", 0.4966, 0.0011, 0.5616], ["Ga", 0.6597, 0.3338, 0.5607], ["Ga", 0.8407, 0.6627, 0.5603], ["Ga", 0.831, 0.1729, 0.5604], ["N", 0.1706, 0.667, 0.5441], ["N", 0.3339, 0.9995, 0.545], ["N", 0.1649, 0.1645, 0.5452], ["N", 0.3332, 0.5017, 0.545], ["N", 0.5026, 0.8356, 0.5477], ["N", 0.4952, 0.3295, 0.5446], ["N", 0.6701, 0.667, 0.5476], ["N", 0.8315, 0.0018, 0.5476], ["N", 0.6608, 0.1674, 0.547], ["N", 0.8359, 0.4948, 0.5467], ["N", 0.9994, 0.8353, 0.5465], ["N", 0.0019, 0.3324, 0.5454], ["Ga", 0.1669, 0.6664, 0.5062], ["Ga", 0.3345, 0.9999, 0.5068], ["Ga", 0.166, 0.1657, 0.5068], ["Ga", 0.3311, 0.5005, 0.5059], ["Ga", 0.501, 0.8348, 0.5084], ["Ga", 0.4998, 0.3303, 0.5059], ["Ga", 0.6702, 0.6703, 0.5072], ["Ga", 0.8332, 0.0008, 0.5083], ["Ga", 0.6653, 0.1663, 0.5082], ["Ga", 0.8336, 0.4987, 0.5078], ["Ga", 0.9999, 0.8343, 0.5074], ["Ga", 0.9992, 0.3327, 0.507], ["N", 0.0, 0.5, 0.4942], ["N", 0.1667, 0.8333, 0.4942], ["N", 0.0, 0.0, 0.4942], ["N", 0.1667, 0.3333, 0.4942], ["N", 0.3333, 0.6667, 0.4942], ["N", 0.3333, 0.1667, 0.4942], ["N", 0.5, 0.5, 0.4942], ["N", 0.6667, 0.8333, 0.4942], ["N", 0.5, 0.0, 0.4942], ["N", 0.6667, 0.3333, 0.4942], ["N", 0.8333, 0.6667, 0.4942], ["N", 0.8333, 0.1667, 0.4942], ["Ga", 0.0, 0.5, 0.4553], ["Ga", 0.1667, 0.8333, 0.4553], ["Ga", 0.0, 0.0, 0.4553], ["Ga", 0.1667, 0.3333, 0.4553], ["Ga", 0.3333, 0.6667, 0.4553], ["Ga", 0.3333, 0.1667, 0.4553], ["Ga", 0.5, 0.5, 0.4553], ["Ga", 0.6667, 0.8333, 0.4553], ["Ga", 0.5, 0.0, 0.4553], ["Ga", 0.6667, 0.3333, 0.4553], ["Ga", 0.8333, 0.6667, 0.4553], ["Ga", 0.8333, 0.1667, 0.4553], ["N", 0.1667, 0.6667, 0.4425], ["N", 0.3333, 1.0, 0.4425], ["N", 0.1667, 0.1667, 0.4425], ["N", 0.3333, 0.5, 0.4425], ["N", 0.5, 0.8333, 0.4425], ["N", 0.5, 0.3333, 0.4425], ["N", 0.6667, 0.6667, 0.4425], ["N", 0.8333, 1.0, 0.4425], ["N", 0.6667, 0.1667, 0.4425], ["N", 0.8333, 0.5, 0.4425], ["N", 0.0, 0.8333, 0.4425], ["N", 1.0, 0.3333, 0.4425], ["Ga", 0.1667, 0.6667, 0.4035], ["Ga", 0.3333, 1.0, 0.4035], ["Ga", 0.1667, 0.1667, 0.4035], ["Ga", 0.3333, 0.5, 0.4035], ["Ga", 0.5, 0.8333, 0.4035], ["Ga", 0.5, 0.3333, 0.4035], ["Ga", 0.6667, 0.6667, 0.4035], ["Ga", 0.8333, 1.0, 0.4035], ["Ga", 0.6667, 0.1667, 0.4035], ["Ga", 0.8333, 0.5, 0.4035], ["Ga", 0.0, 0.8333, 0.4035], ["Ga", 1.0, 0.3333, 0.4035], ["N", 0.0, 0.5, 0.3908], ["N", 0.1667, 0.8333, 0.3908], ["N", 0.0, 0.0, 0.3908], ["N", 0.1667, 0.3333, 0.3908], ["N", 0.3333, 0.6667, 0.3908], ["N", 0.3333, 0.1667, 0.3908], ["N", 0.5, 0.5, 0.3908], ["N", 0.6667, 0.8333, 0.3908], ["N", 0.5, 0.0, 0.3908], ["N", 0.6667, 0.3333, 0.3908], ["N", 0.8333, 0.6667, 0.3908], ["N", 0.8333, 0.1667, 0.3908], ["Ga", 0.0, 0.5, 0.3518], ["Ga", 0.1667, 0.8333, 0.3518], ["Ga", 0.0, 0.0, 0.3518], ["Ga", 0.1667, 0.3333, 0.3518], ["Ga", 0.3333, 0.6667, 0.3518], ["Ga", 0.3333, 0.1667, 0.3518], ["Ga", 0.5, 0.5, 0.3518], ["Ga", 0.6667, 0.8333, 0.3518], ["Ga", 0.5, 0.0, 0.3518], ["Ga", 0.6667, 0.3333, 0.3518], ["Ga", 0.8333, 0.6667, 0.3518], ["Ga", 0.8333, 0.1667, 0.3518], ["N", 0.1667, 0.6667, 0.3391], ["N", 0.3333, 1.0, 0.3391], ["N", 0.1667, 0.1667, 0.3391], ["N", 0.3333, 0.5, 0.3391], ["N", 0.5, 0.8333, 0.3391], ["N", 0.5, 0.3333, 0.3391], ["N", 0.6667, 0.6667, 0.3391], ["N", 0.8333, 1.0, 0.3391], ["N", 0.6667, 0.1667, 0.3391], ["N", 0.8333, 0.5, 0.3391], ["N", 0.0, 0.8333, 0.3391], ["N", 1.0, 0.3333, 0.3391], ["H", 0.3333, 1.0, 0.3188], ["H", 0.1667, 0.1667, 0.3188], ["H", 0.3333, 0.5, 0.3188], ["H", 0.5, 0.8333, 0.3188], ["H", 0.6667, 0.6667, 0.3188], ["H", 0.6667, 0.1667, 0.3188], ["H", 0.8333, 0.5, 0.3188], ["H", 0.0, 0.8333, 0.3188], ["H", 1.0, 0.3333, 0.3188], ["Ga", 0.0057, 0.5047, 0.997], ["Ga", 0.1675, 0.8324, 0.0063], ["Ga", 0.007, 0.0113, 0.9992], ["Ga", 0.1716, 0.3361, 0.9979], ["Ga", 0.3384, 0.6616, 0.9992], ["Ga", 0.3321, 0.1721, 0.9985], ["Ga", 0.4981, 0.497, 0.001], ["Ga", 0.6755, 0.8393, 0.9984], ["Ga", 0.5008, 0.9987, 0.9986], ["Ga", 0.656, 0.3265, 0.001], ["Ga", 0.8307, 0.6652, 0.0064], ["Ga", 0.8268, 0.1731, 0.9964], ["N", 0.1717, 0.6675, 0.0126], ["N", 0.3333, 0.0027, 0.0117], ["N", 0.1709, 0.1722, 0.0137], ["N", 0.3334, 0.4981, 0.0141], ["N", 0.5028, 0.8334, 0.0117], ["N", 0.4966, 0.3316, 0.0144], ["N", 0.6659, 0.6677, 0.0132], ["N", 0.8388, 0.0102, 0.0118], ["N", 0.6634, 0.1649, 0.0133], ["N", 0.8322, 0.4972, 0.0117], ["N", 0.9995, 0.8349, 0.0124], ["N", 0.0006, 0.3357, 0.0103], ["Ga", 0.1677, 0.6643, 0.0519], ["Ga", 0.3363, 0.0035, 0.0516], ["Ga", 0.1682, 0.1689, 0.0515], ["Ga", 0.3324, 0.4987, 0.0518], ["Ga", 0.5004, 0.8333, 0.0507], ["Ga", 0.499, 0.3329, 0.0521], ["Ga", 0.664, 0.6669, 0.0522], ["Ga", 0.834, 0.0027, 0.0505], ["Ga", 0.6671, 0.1658, 0.0514], ["Ga", 0.8332, 0.4972, 0.0517], ["Ga", 1.0, 0.8357, 0.0528], ["Ga", 0.0001, 0.3322, 0.0499], ["N", 0.0, 0.5, 0.0645], ["N", 0.1667, 0.8333, 0.0645], ["N", 0.0, 0.0, 0.0645], ["N", 0.1667, 0.3333, 0.0645], ["N", 0.3333, 0.6667, 0.0645], ["N", 0.3333, 0.1667, 0.0645], ["N", 0.5, 0.5, 0.0645], ["N", 0.6667, 0.8333, 0.0645], ["N", 0.5, 0.0, 0.0645], ["N", 0.6667, 0.3333, 0.0645], ["N", 0.8333, 0.6667, 0.0645], ["N", 0.8333, 0.1667, 0.0645], ["Ga", 0.0, 0.5, 0.1034], ["Ga", 0.1667, 0.8333, 0.1034], ["Ga", 0.0, 0.0, 0.1034], ["Ga", 0.1667, 0.3333, 0.1034], ["Ga", 0.3333, 0.6667, 0.1034], ["Ga", 0.3333, 0.1667, 0.1034], ["Ga", 0.5, 0.5, 0.1034], ["Ga", 0.6667, 0.8333, 0.1034], ["Ga", 0.5, 0.0, 0.1034], ["Ga", 0.6667, 0.3333, 0.1034], ["Ga", 0.8333, 0.6667, 0.1034], ["Ga", 0.8333, 0.1667, 0.1034], ["N", 0.1667, 0.6667, 0.1162], ["N", 0.3333, 1.0, 0.1162], ["N", 0.1667, 0.1667, 0.1162], ["N", 0.3333, 0.5, 0.1162], ["N", 0.5, 0.8333, 0.1162], ["N", 0.5, 0.3333, 0.1162], ["N", 0.6667, 0.6667, 0.1162], ["N", 0.8333, 1.0, 0.1162], ["N", 0.6667, 0.1667, 0.1162], ["N", 0.8333, 0.5, 0.1162], ["N", 0.0, 0.8333, 0.1162], ["N", 1.0, 0.3333, 0.1162], ["Ga", 0.1667, 0.6667, 0.1551], ["Ga", 0.3333, 1.0, 0.1551], ["Ga", 0.1667, 0.1667, 0.1551], ["Ga", 0.3333, 0.5, 0.1551], ["Ga", 0.5, 0.8333, 0.1551], ["Ga", 0.5, 0.3333, 0.1551], ["Ga", 0.6667, 0.6667, 0.1551], ["Ga", 0.8333, 1.0, 0.1551], ["Ga", 0.6667, 0.1667, 0.1551], ["Ga", 0.8333, 0.5, 0.1551], ["Ga", 0.0, 0.8333, 0.1551], ["Ga", 1.0, 0.3333, 0.1551], ["N", 0.0, 0.5, 0.1679], ["N", 0.1667, 0.8333, 0.1679], ["N", 0.0, 0.0, 0.1679], ["N", 0.1667, 0.3333, 0.1679], ["N", 0.3333, 0.6667, 0.1679], ["N", 0.3333, 0.1667, 0.1679], ["N", 0.5, 0.5, 0.1679], ["N", 0.6667, 0.8333, 0.1679], ["N", 0.5, 0.0, 0.1679], ["N", 0.6667, 0.3333, 0.1679], ["N", 0.8333, 0.6667, 0.1679], ["N", 0.8333, 0.1667, 0.1679], ["Ga", 0.0, 0.5, 0.2069], ["Ga", 0.1667, 0.8333, 0.2069], ["Ga", 0.0, 0.0, 0.2069], ["Ga", 0.1667, 0.3333, 0.2069], ["Ga", 0.3333, 0.6667, 0.2069], ["Ga", 0.3333, 0.1667, 0.2069], ["Ga", 0.5, 0.5, 0.2069], ["Ga", 0.6667, 0.8333, 0.2069], ["Ga", 0.5, 0.0, 0.2069], ["Ga", 0.6667, 0.3333, 0.2069], ["Ga", 0.8333, 0.6667, 0.2069], ["Ga", 0.8333, 0.1667, 0.2069], ["N", 0.1667, 0.6667, 0.2196], ["N", 0.3333, 1.0, 0.2196], ["N", 0.1667, 0.1667, 0.2196], ["N", 0.3333, 0.5, 0.2196], ["N", 0.5, 0.8333, 0.2196], ["N", 0.5, 0.3333, 0.2196], ["N", 0.6667, 0.6667, 0.2196], ["N", 0.8333, 1.0, 0.2196], ["N", 0.6667, 0.1667, 0.2196], ["N", 0.8333, 0.5, 0.2196], ["N", 0.0, 0.8333, 0.2196], ["N", 1.0, 0.3333, 0.2196], ["H", 0.3333, 1.0, 0.2399], ["H", 0.1667, 0.1667, 0.2399], ["H", 0.3333, 0.5, 0.2399], ["H", 0.5, 0.8333, 0.2399], ["H", 0.6667, 0.6667, 0.2399], ["H", 0.6667, 0.1667, 0.2399], ["H", 0.8333, 0.5, 0.2399], ["H", 0.0, 0.8333, 0.2399], ["H", 1.0, 0.3333, 0.2399], ["Be", 0.1868, 0.1861, 0.9509], ["Be", 0.9751, 0.3978, 0.7969], ["O", 0.6266, 0.3625, 0.5953], ["Sr", 0.9959, 0.6147, 0.7654], ["O", 0.9675, 0.042, 0.817], ["O", 0.9231, 0.2128, 0.6783], ["O", 0.8036, 0.709, 0.6515], ["O", 0.5508, 0.5301, 0.8521], ["Sr", 0.7199, 0.6068, 0.8868], ["O", 0.9296, 0.6261, 0.7178], ["Be", 0.5589, 0.2757, 0.9033], ["Sr", 0.0984, 0.7352, 0.8813], ["O", 0.7777, 0.6096, 0.7635], ["Sr", 0.9297, 0.4075, 0.8549], ["Sr", 0.2231, 0.9698, 0.758], ["O", 0.4475, 0.6136, 0.744], ["Sr", 0.6338, 0.583, 0.6146], ["O", 0.934, 0.4972, 0.8104], ["O", 0.9746, 0.4746, 0.6632], ["Sr", 0.6818, 0.0842, 0.8842], ["O", 0.1809, 0.4653, 0.6366], ["Be", 0.4735, 0.3598, 0.8585], ["O", 0.8929, 0.5267, 0.8962], ["O", 0.5066, 0.9489, 0.8551], ["O", 0.1088, 0.9126, 0.7142], ["O", 0.0254, 0.0405, 0.5972], ["O", 0.0233, 0.3126, 0.8144], ["Sr", 0.33, 0.4405, 0.6662], ["O", 0.9766, 0.382, 0.7658], ["O", 0.1544, 0.1637, 0.9196], ["O", 0.7346, 0.9074, 0.6676], ["Be", 0.32, 0.2587, 0.8074], ["O", 0.2689, 0.9728, 0.6348], ["O", 0.3973, 0.886, 0.6691], ["Sr", 0.6339, 0.06, 0.6856], ["Sr", 0.1698, 0.5406, 0.9262], ["O", 0.6295, 0.9417, 0.781], ["Be", 0.9659, 0.7815, 0.7163], ["Sr", 0.4757, 0.7979, 0.6287], ["O", 0.296, 0.1362, 0.594], ["O", 0.7326, 0.9057, 0.8991], ["O", 0.49, 0.3467, 0.6645], ["Sr", 0.3843, 0.0732, 0.8494], ["O", 0.1621, 0.5485, 0.8705], ["Sr", 0.7623, 0.5023, 0.6788], ["O", 0.4573, 0.9961, 0.5975], ["O", 0.671, 0.8274, 0.5992], ["Sr", 0.1103, 0.2512, 0.7714], ["O", 0.1823, 0.7037, 0.6376], ["Sr", 0.7288, 0.1529, 0.7574], ["Be", 0.3252, 0.4999, 0.7272], ["O", 0.3363, 0.191, 0.9616], ["Sr", 0.8412, 0.6594, 0.816], ["O", 0.3131, 0.6402, 0.5955], ["Be", 0.2361, 0.1713, 0.8944], ["O", 0.7864, 0.1864, 0.9602], ["Sr", 0.2584, 0.4251, 0.8413], ["Sr", 0.5192, 0.805, 0.9372], ["O", 0.7299, 0.2558, 0.6544], ["Sr", 0.8129, 0.4273, 0.9378], ["Be", 0.7024, 0.7637, 0.6569], ["Be", 0.9514, 0.1671, 0.8271], ["O", 0.5652, 0.2928, 0.8732], ["O", 0.432, 0.6657, 0.8297], ["Be", 0.1824, 0.6779, 0.6043], ["O", 0.1853, 0.8169, 0.5922], ["O", 0.2032, 0.3401, 0.9616], ["O", 0.0577, 0.0404, 0.9647], ["Be", 0.1157, 0.547, 0.6483], ["Sr", 0.0319, 0.3593, 0.7164], ["O", 0.2693, 0.5503, 0.7036], ["Sr", 0.8445, 0.4109, 0.615], ["Sr", 0.6599, 0.9109, 0.8256], ["O", 0.5095, 0.3602, 0.9209], ["O", 0.9106, 0.7595, 0.8601], ["O", 0.3846, 0.5208, 0.9206], ["Sr", 0.9472, 0.0171, 0.6996], ["O", 0.3024, 0.7899, 0.9127], ["O", 0.5998, 0.1785, 0.9199], ["Be", 0.3634, 0.4898, 0.9531], ["Be", 0.7753, 0.6106, 0.7324], ["O", 0.6108, 0.2975, 0.9654], ["O", 0.6309, 0.5045, 0.7181], ["Sr", 0.0143, 0.8293, 0.624], ["Be", 0.4882, 0.3333, 0.9534], ["Be", 0.6213, 0.1562, 0.952], ["O", 0.6463, 0.6873, 0.8051], ["O", 0.1948, 0.3293, 0.5939], ["Be", 0.2813, 0.8598, 0.6496], ["O", 0.573, 0.1511, 0.7232], ["O", 0.8555, 0.6518, 0.5958], ["Be", 0.1898, 0.4694, 0.606], ["O", 0.3235, 0.3877, 0.7955], ["O", 0.9045, 0.1028, 0.7392], ["Sr", 0.5878, 0.6952, 0.7052], ["O", 0.0172, 0.5443, 0.9621], ["Sr", 0.3237, 0.0055, 0.9296], ["O", 0.2632, 0.3383, 0.7287], ["O", 0.2201, 0.1126, 0.7952], ["Sr", 0.4091, 0.719, 0.875], ["O", 0.0646, 0.5199, 0.5939], ["O", 0.2422, 0.7711, 0.7549], ["O", 0.8256, 0.7833, 0.7209], ["Sr", 0.8833, 0.0382, 0.9379], ["Be", 0.3026, 0.9668, 0.6043], ["Sr", 0.5318, 0.4887, 0.7688], ["Be", 0.0677, 0.9997, 0.8026], ["Sr", 0.2259, 0.7512, 0.7069], ["O", 0.7112, 0.8481, 0.9636], ["Be", 0.4002, 0.402, 0.9081], ["Sr", 0.8022, 0.8569, 0.7674], ["O", 0.8281, 0.2057, 0.5954], ["Sr", 0.847, 0.0588, 0.6251], ["Sr", 0.4043, 0.7264, 0.7802], ["Sr", 0.9628, 0.9855, 0.8695], ["Sr", 0.4957, 0.1947, 0.6315], ["Be", 0.5402, 0.6155, 0.8278], ["O", 0.3359, 0.3203, 0.8815], ["O", 0.2129, 0.0274, 0.8836], ["O", 0.5419, 0.6527, 0.6542], ["O", 0.3977, 0.2744, 0.8327], ["Be", 0.8819, 0.3108, 0.6649], ["O", 0.8669, 0.1449, 0.8527], ["O", 0.5007, 0.0052, 0.9621], ["O", 0.0138, 0.8606, 0.7879], ["Be", 0.1763, 0.1739, 0.5972], ["O", 0.4896, 0.4716, 0.9652], ["O", 0.3469, 0.6234, 0.9642], ["Sr", 0.4495, 0.2684, 0.7094]]}, "definitions": "The barrier for holes is the channel's valence edge less the insulator's, and that for electrons is the insulator's conduction edge less the channel's. By our own rule, the glass's valence edge passes over one filled level for every 20 anions, which in oxides usually puts it 0.2 to 0.7 eV under the highest, and with nitrogen can put it further. Its conduction edge passes over up to as many empty levels that are spread over fewer than ten atoms.", "notes_on_the_results": {"known_limit": "Against 12 measured cases on GaN and SiC, ten of this method's conduction edges were within about 0.8 eV, as often high as low. MgO's was about 3 eV too low, and that of an oxide of Al and Ti 1.5 eV too high. So a change in the barrier for electrons between insulators was no better than predicting none. "}, "run_times": ["r²SCAN and HSE06 on the channel's crystal (4 atoms): 11 s on 16 vCPUs (Intel Xeon).", "melt, quench and vibrations of the glass with PET-MAD, 6 runs (116 atoms): 2,767 to 3,716 s each on 4 vCPUs (AMD EPYC).", "r²SCAN relaxation of the glass in the DFT code, 6 runs (116 atoms): 220 to 583 s each on 16 vCPUs (AMD EPYC, Intel Xeon).", "levels of the glass in the DFT code, once with HSE06 and twice with dielectric-dependent PBE0, 6 runs (116 atoms): 228 to 408 s each on 16 vCPUs (AMD EPYC, Intel Xeon).", "melt and quench of the insulator on the channel with PET-MAD, 10 runs (297 atoms): 1,052 to 1,552 s each on 16 vCPUs (AMD EPYC, Intel Xeon).", "r²SCAN relaxation of the stack in the DFT code, 10 runs (387 atoms): 393 to 773 s each on 16 vCPUs (AMD EPYC, Intel Xeon)."]}